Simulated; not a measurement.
{"formula": "CsLi2I2Cl", "space_group": "Cmcm", "property": "orbital make-up of the electronic states", "method": {"name": "r²SCAN+rVV10, with Löwdin's projections of the states", "program": "our DFT code", "known_error": "In our tests on 61 crystals, our DFT code and VASP agreed within 0.05 eV on a centre and 1 point on a share nine times in ten, but another choice of orbitals often changes a share by 10 to 60% of itself, and typically moves a centre by 0.1 eV, or by 0.3 for an early metal's d and 0.7 for a metal's p."}, "notes": ["Our DFT code projects the states on free atoms' orbitals, made orthogonal by Löwdin's method, and our own script averages over energy, so counts and shares are approximate.", "A shell's centre is the mean energy of the middle 80% of its filled states, over all its element's atoms, and its marks are the means around their 10% and 90% points. Its count includes its share of the bonds, so a formally empty shell has one too.", "Energies are from the valence-band top, and states are counted down to −17 eV. A shell may have gaps between its marks, so its centre is a mean and needn't be a level. Weight in a distant band can pull a mark far out, and the centre too.", "The shares of the highest filled and the lowest empty state are means over any states that are degenerate with them. Those within 0.3 eV can differ, since a flatter band nearby can outweigh that state.", "The empty d shell of Cs isn't projected on, so the other atoms' shares take in part of that weight.", "These states are calculated without spin–orbit coupling, which would split Cs 5p and I 5p.", "The remaining notes are on the crystal's structure and ground state.", "The gap of a halide in r²SCAN+rVV10 is typically 25 to 35% too narrow, by our tests.", "With spin–orbit coupling a gap in r²SCAN+rVV10 is usually too narrow, so it needn't be nearer the real one than the gap without."], "caution": "Some of these results are doubtful; see the notes after them.", "structure": {"cell": {"a": 10.542, "b": 12.217, "c": 6.287}, "sites": [["Cs", "4c", 0, 0.1651, 0.25], ["Li", "8e", 0.3577, 0, 0], ["I", "8g", 0.2117, 0.8718, 0.25], ["Cl", "4c", 0, 0.5819, 0.25]], "relaxed_in": "r²SCAN+rVV10", "starting_structure": "a calculated one from the Alexandria database"}, "values": {"filled_shells": {"Cs 5p": {"electrons_per_atom": 6.0, "centre_eV": -7.13, "lower_mark_eV": -7.2, "upper_mark_eV": -7.1}, "I 5p": {"electrons_per_atom": 5.7, "centre_eV": -0.84, "lower_mark_eV": -1.5, "upper_mark_eV": -0.2}, "Cl 3p": {"electrons_per_atom": 5.8, "centre_eV": -2.73, "lower_mark_eV": -3.3, "upper_mark_eV": -1.8}}, "shares_within_0.3_eV_of_the_valence_band_top_percent": {"I 5p": 98, "Cl 3p": 1, "the rest": 2}, "shares_within_0.3_eV_of_the_conduction_band_bottom_percent": {"I 5p": 1, "the rest": 98}, "shares_of_the_highest_filled_state_percent": {"I 5p": 99, "the rest": 1}, "shares_of_the_lowest_empty_state_percent": {"the rest": 99}}, "ground_state": {"method": "r²SCAN+rVV10", "program": "our DFT code", "energy_above_hull_meV_per_atom": 28, "magnetic_order": "none"}, "notes_on_the_results": {"notes": ["The highest energy at which Cs 5p holds most of the states is −7.00 eV, and the next band begins 3.60 eV above that.", "The rest of the states lies in shells that aren't named, such as most elements' outer s, or in no orbital, as between the atoms. At the conduction-band bottom it is so large that the named shells are a poor description. Most metals' empty p shells aren't projected on, so their neighbours' counts and shares take in part of that weight."]}, "run_times": {"this_property": ["Our DFT code, r²SCAN+rVV10 single point with density of states (12 atoms, 4×4×4 k-mesh, 441-point k-mesh for the density of states): 35 s on 16 vCPUs (Intel Xeon)."]}}